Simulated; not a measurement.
{"fragment": "cyclo[C(CHCH3)CHCHCHCH]", "formula": "C7H8", "face": "Rh(211)", "about": "Part of a network of reactions for the thermal atomic layer deposition of Rh on itself. The slab was cut from the crystal at rev-vdW-DF2's lattice (a = 3.811 Å), and is 8.4 Å thick, with its lowest 50% of atoms held. It has (111) terraces three atoms wide, between (100) steps. In rev-vdW-DF2's tests of this slab with Cl, CO and an adatom, a finer k-mesh than the energies' moved an energy of adsorption by up to 0.02 eV (1.3%), a wider cell (where the site was the same) by 0.006 eV (0.4%), and more held layers by 0.03 eV (1.7%), where the percentages are of those energies' mean size. The clean slab has no moment in rev-vdW-DF2, but r²SCAN+rVV10 has a magnetic state that is 2 meV an atom lower, which isn't used.", "method": "Plane-wave PAW DFT. rev-vdW-DF2 made the structures and vibrations, from starts that learned potentials proposed, and r²SCAN+rVV10, optB88-vdW and RPBE are single points on those structures. optB88-vdW is close kin to rev-vdW-DF2, so their agreement shows little, and RPBE has no dispersion, so it binds large fragments too weakly. A star marks what is adsorbed. Each fragment is alone in its cell on a clean face, where a film that grows is crowded and rough. Energies are electronic, with no zero-point energy unless they say so. The slab is Rh72, with its lowest 36 atoms held, in a cell of 1.07 nm² by 25 Å, with a dipole correction. Its k-mesh is 2×2 shifted for structures and 3×3 for energies, which are extrapolated from a Gaussian smearing of 0.2 eV. Each energy had a search for lower electronic states. rev-vdW-DF2's also tested for a magnet, and the other methods have spin only where it found one. Free molecules and solids were relaxed in rev-vdW-DF2 too, in cells and meshes of their own, and each method has one cutoff for them and the slab. Atoms count as bonded within 1.22 times the sum of their covalent radii plus 0.1 Å, and hollows of different stacking aren't told apart. Wavenumbers are with the slab held still, so by the reduced mass the stretch of a bond to one of its atoms is too low, by up to about half where that atom is much the lighter.", "search": "The learned potential PET-MAD relaxed 112 starts, which were made by docking it at random sites. It then tried 96 changes to the lowest. Another learned potential relaxed 144 more starts. DFT relaxed 5 of the proposed structures.", "known_errors": ["Against 9 binding energies of H, O and small molecules on Ru, Rh and Ir, derived from measurements, the mean absolute error was 0.33 eV (29% of the mean size) in rev-vdW-DF2, 0.49 (43%) in r²SCAN+rVV10, 0.33 (29%) in optB88-vdW and 0.29 (25%) in RPBE. In rev-vdW-DF2, all of them were too strong. RPBE's error is mostly that of NH₃ and two alkanes, which it binds too weakly or not at all. In rev-vdW-DF2, 7 differences between them of over 0.2 eV (0.61 on average) were 25% off, and 100% had the right sign. So rev-vdW-DF2 missed our pass mark (0.2 eV and 25%, with differences under 50% off and 85% right in sign). Trends between faces are barely tested. No measured case had a halogen, a precursor or a large ligand, or was on Mo or a compound.", "A random 75 early fragments were searched again, about three times as hard and from another seed. In rev-vdW-DF2 that found a state over 0.1 eV lower (3% of a mean formation energy) in 6 of them, by at most 0.8 eV. The larger ones among them had had about 50 to 65 starts on PET-MAD, where later ones have 112."], "first_starts_that_became_something_else_on_PET-MAD": {"cyclo[C(CHCH3)CCHCHCH]* + H*": 5, "cyclo[C(CHCH3)CHCCHCH]* + H*": 1}, "adsorption_energy_eV": {"reaction": "cyclo[C(CHCH3)CHCHCHCH](g) → cyclo[C(CHCH3)CHCHCHCH]*", "rev-vdW-DF2": -3.67, "r²SCAN+rVV10": -4.17, "optB88-vdW": -3.56, "RPBE": -1.77, "range": "2.40 eV, 73% of their mean size (0.61 eV without RPBE)", "signs": "agree"}, "formation_energy_eV": {"reaction": "7 CH4(g) → cyclo[C(CHCH3)CHCHCHCH]* + 10 H2(g)", "rev-vdW-DF2": 4.6, "r²SCAN+rVV10": 5.17, "optB88-vdW": 4.66, "RPBE": 7.26, "range": "2.66 eV, 49% of their mean size (0.57 eV without RPBE)", "signs": "agree"}, "desorption": {"about": "Whole, by detailed balance with an ideal gas, assuming that every collision sticks with no barrier, on 15 sites a nm². It may react sooner. The adsorbate's atoms vibrate harmonically on a rigid slab, with imaginary modes and those under 50 cm⁻¹ raised to that, which understates the entropy of what is loosely bound.", "°C": [200, 300, 400], "rev-vdW-DF2_zero_point_change_on_adsorbing_eV": -0.01, "free_energy_of_adsorption_at_10_Pa_eV": {"rev-vdW-DF2": [-2.24, -1.94, -1.65], "r²SCAN+rVV10": [-2.74, -2.44, -2.14], "optB88-vdW": [-2.12, -1.82, -1.53], "RPBE": [-0.34, -0.04, 0.26]}, "log10_rate_constant_per_s": {"rev-vdW-DF2": [-20.0, -13.2, -8.5], "r²SCAN+rVV10": [-25.3, -17.6, -12.2], "optB88-vdW": [-18.7, -12.2, -7.6], "RPBE": [0.3, 3.5, 5.8], "range": [25.6, 21.1, 18.0], "range_without_RPBE": [6.6, 5.4, 4.6]}}, "in_rev-vdW-DF2": {"bonded": "C to 1 Rh (×5)", "bonds_to_the_slab_Å": {"C5–Rh(s)": [2.15], "C8–Rh(s)": [2.13], "C10–Rh(s)": [2.18], "C12–Rh(s)": [2.35], "C14–Rh(s)": [2.1]}, "own_bonds_Å": {"C1–C5": 1.51, "C5–C7": 1.45, "C7–C8": 1.47, "C8–C10": 1.48, "C10–C12": 1.43, "C7–C14": 1.46, "C12–C14": 1.46}, "bader_charge_e": -0.2, "bader_charges_e": {"C1": 0.02, "C5": -0.06, "C7": -0.06, "C8": -0.1, "C10": -0.09, "C12": -0.09, "C14": -0.11}, "work_function_eV": {"clean": 5.15, "with_it": 4.34}, "d_band_centre_of_the_bonded_atoms_when_clean_eV": -1.73, "largest_move_of_a_slab_atom_Å": 0.15, "wavenumbers_cm-1": "63 82 115 197 199 248 276 319 373 443 445 582 606 638 735 746 761 801 846 853 858 946 955 975 1007 1030 1043 1148 1194 1251 1295 1307 1344 1353 1397 1400 1426 2846 2912 2965 2987 3050 3070 3085 3118", "poses_and_their_eV_above_it_on_the_structures_mesh": [["C to 1 Rh (×5)", 0.0], ["C to 1 Rh (×6)", 0.06], ["C to 1 Rh (×5)", 0.07], ["C to 1 Rh (×5)", 0.35]], "structure_Å": "C1 0.00 0.00 2.34; H2 0.88 0.66 2.21; H3 -0.25 -0.01 3.42; H4 0.31 -1.02 2.04; C5 -1.18 0.46 1.52; H6 -2.01 -0.26 1.50; C7 -1.63 1.83 1.64; C8 -3.00 2.30 1.45; H9 -3.85 1.63 1.64; C10 -3.04 3.72 1.84; H11 -3.94 4.19 2.26; C12 -1.70 4.14 2.14; H13 -1.43 5.05 2.67; C14 -0.82 2.99 2.02; H15 0.12 2.90 2.58; Rh(s) -0.73 0.68 -0.58; Rh(s) -2.84 2.40 -0.67; Rh(s) -2.53 4.92 0.09; Rh(s) -0.31 3.31 0.01"}, "run_times": ["a search for a fragment's poses with the learned potential PET-MAD (87 atoms): 698 s on 16 vCPUs (AMD EPYC).", "relaxations with a learned potential, and not DFT (87 atoms): 25 s on one shared H100.", "rev-vdW-DF2 relaxation of a slab, 6 runs (72 to 87 atoms): 34 to 335 s each on 16 vCPUs (AMD EPYC, Intel Xeon).", "rev-vdW-DF2 single point on a slab, with a search for lower electronic states, 4 runs (72 to 87 atoms): 25 to 507 s each on 16 vCPUs (AMD EPYC, Intel Xeon).", "r²SCAN+rVV10 single point on a slab, with a search for lower electronic states, 2 runs (72 to 87 atoms): 122 to 199 s each on 16 vCPUs (AMD EPYC).", "optB88-vdW single point on a slab, with a search for lower electronic states, 2 runs (72 to 87 atoms): 38 to 46 s each on 16 vCPUs (AMD EPYC).", "RPBE single point on a slab, with a search for lower electronic states, 2 runs (72 to 87 atoms): 29 to 206 s each on 16 vCPUs (AMD EPYC, Intel Xeon).", "rev-vdW-DF2 force constants of an adsorbate by finite differences in the DFT code, 3 runs (87 atoms): 487 to 521 s each on 16 vCPUs (AMD EPYC)."]}